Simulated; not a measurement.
{"formula": "Ag3CuF8", "space_group": "C222", "property": "magnetic ground state among collinear orders", "method": {"name": "r²SCAN", "program": "dft", "known_error": "On oxides and halides that come out as metals without a U in our tests, it told rightly whether a magnet has a net moment or is an antiferromagnet in 25 of 44, and gave moments to 32 of 38 that have no magnetic order. Its competing phases and elements may have used any of our builds. Put on one zero, their energies agreed within 0.13 meV per atom in nine of ten, but about one magnetic run in fifty ended in another state."}, "notes": ["The moments are spins alone, and a site's is that within a sphere whose radius is about 0.4 of its atom's shortest bond.", "A label such as Ag1 counts that element's sites, in the structure's order.", "Without a U, r²SCAN can turn an insulating oxide or halide with moments into a metal.", "r²SCAN can give a metal moments that are too large, or that the real one lacks, and can choose the wrong order."], "caution": "Some of these results are doubtful; see the notes after them.", "values": {"magnetic_order": "antiferromagnetic", "kind_of_order_is_decided_in_this_method": true, "net_moment_μB_per_formula_unit": 0.0, "site_moments_μB": {"Ag1": [0.56, -0.56], "Ag2": [0.31, -0.31], "Cu": [0.94, -0.94], "F2": [0.13, -0.13], "F3": [0.18, -0.18, 0.02, -0.02]}, "list_of_orders": [{"order": "the ground state's order (spins opposed in half of the Ag1–Cu pairs at 3.05 Å, none of the Ag2–Cu pairs at 3.48 Å, none of the Ag2–Ag2 pairs at 4.09 Å and all at 4.15 Å)", "energy_meV_per_magnetic_atom": -28}, {"order": "spins opposed in all of the Ag1–Cu pairs at 3.05 Å, half of the Ag2–Cu pairs at 3.48 Å, all of the Ag2–Ag2 pairs at 4.09 Å and all at 4.15 Å", "energy_meV_per_magnetic_atom": -17.2}, {"order": "spins opposed in none of the Ag1–Cu pairs at 3.05 Å, half of the Ag2–Cu pairs at 3.48 Å, all of the Ag2–Ag2 pairs at 4.09 Å and all at 4.15 Å", "energy_meV_per_magnetic_atom": -15.5}, {"order": "parallel spins (0.6 μB on only 1/3 of the Ag)", "energy_meV_per_magnetic_atom": 0}]}, "structure": {"cell": {"a": 5.535, "b": 11.274, "c": 6.088}, "sites": [["Ag", "2a", 0, 0, 0], ["Ag", "4k", 0.25, 0.25, 0.7459], ["Cu", "2d", 0, 0, 0.5], ["F", "4g", 0, 0.2208, 0], ["F", "4h", 0, 0.1889, 0.5], ["F", "8l", 0.235, 0.0093, 0.7276]], "relaxed_in": "r²SCAN", "starting_structure": "a calculated one from the Alexandria database"}, "ground_state": {"method": "r²SCAN", "program": "dft", "energy_above_hull_meV_per_atom": 90}, "notes_on_the_results": {"notes": ["By their coarse meshes of k-points, the list's energies can be several meV off.", "The crystal lies 90 meV per atom above another structure of this formula, one built by analogy with a form of CeAg₃F₈, in space group R-3m.", "Spins are opposed in half of the Ag1–Cu pairs at 3.04 Å. The spins form (001) layers 3.0 Å apart, two up and two down. The pairs that F bridges at over 140° are Ag–F–Ag at 4.08 Å (143°), all parallel; and Ag–F–Ag at 4.15 Å (162°), all opposed.", "This is the lowest state found from 17 collinear starts. The list's distances and energies, per magnetic atom, are from rougher runs with fewer k-points, on one structure close to the final one. With the two compared states relaxed and with the full k-points, this state lies 22 meV per magnetic atom below parallel spins. The list leaves out further states, from +0.5 up. The atoms that count as magnetic here are 1/3 of the Ag and all of the Cu.", "In its magnetic order, a distortion strains the crystal by up to 0.8% and shifts atoms by up to 0.03 Å, which is averaged out in the structure that is given."]}}